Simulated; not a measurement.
{"formula": "Sc2ZrCo9", "space_group": "R-3m", "property": "orbital make-up of the electronic states", "method": {"name": "r²SCAN, with Löwdin's projections of the states", "program": "our DFT code", "known_error": "In our tests on 61 crystals, our DFT code and VASP agreed within 0.05 eV on a centre and 1 point on a share nine times in ten, but another choice of orbitals often changes a share by 10 to 60% of itself, and typically moves a centre by 0.1 eV, or by 0.3 for an early metal's d and 0.7 for a metal's p."}, "notes": ["Our DFT code projects the states on free atoms' orbitals, made orthogonal by Löwdin's method, and our own script averages over energy, so counts and shares are approximate.", "A shell's centre is the mean energy of the middle 80% of its filled states, over all its element's atoms, and its marks are the means around their 10% and 90% points. Its count includes its share of the bonds, so a formally empty shell has one too.", "Energies are from the Fermi level, and states are counted down to −12 eV, or −17 for Sc 3d and Zr 4d. A shell may have gaps between its marks, so its centre is a mean and needn't be a level. Weight in a distant band can pull a mark far out, and the centre too.", "Densities of states are of both spins, and are converged to about 5%, except beside narrow peaks and in dips. Those at the Fermi level are averaged over about 0.1 eV, so beside a steep edge they take in its tail.", "The rest of the states lies in shells that aren't named, such as most elements' outer s, or in no orbital, as between the atoms. Most metals' empty p shells aren't projected on, so their neighbours' counts and shares take in part of that weight.", "The d shell of Sc is wide enough to take in part of the neighbours' states, so its weight in the filled states and at the Fermi level can be too high.", "The remaining notes are on the crystal's structure and ground state.", "r²SCAN puts the magnetic metals Cr, Fe and Co too low in energy beside many of their compounds, so one that has been made can seem unstable, most of all where that element is among its competing phases.", "r²SCAN can give a metal moments that are too large, or that the real one lacks, and can choose the wrong order."], "structure": {"cell": {"a": 4.83, "c": 23.577}, "sites": [["Sc", "6c", 0, 0, 0.1419], ["Zr", "3a", 0, 0, 0], ["Co", "3b", 0, 0, 0.5], ["Co", "6c", 0, 0, 0.3337], ["Co", "18h", 0.1654, 0.8346, 0.2501]], "relaxed_in": "r²SCAN", "starting_structure": "a calculated one from the Alexandria database"}, "values": {"filled_shells": {"Sc 3d": {"electrons_per_atom": 2.0, "centre_eV": -2.31, "lower_mark_eV": -4.6, "upper_mark_eV": -0.5}, "Zr 4d": {"electrons_per_atom": 3.1, "centre_eV": -2.64, "lower_mark_eV": -5.1, "upper_mark_eV": -0.4}, "Co 3d": {"electrons_per_atom": 7.8, "centre_eV": -2.75, "lower_mark_eV": -4.5, "upper_mark_eV": -1.0}}, "states_at_the_fermi_level_per_eV_per_atom": 1.09, "mean_states_per_eV_per_atom_in_ranges_from_the_fermi_level": {"−1.5 to 0 eV": 0.84, "−0.3 to 0 eV": 0.96, "0 to 0.3 eV": 1.14, "0 to 1.5 eV": 1.08}, "shares_at_the_fermi_level_percent": {"Co 3d": 76, "Sc 3d": 7, "Zr 4d": 6, "the rest": 10}, "states_at_the_fermi_level_per_eV_per_atom_of_its_element": {"Sc 3d": 0.48, "Zr 4d": 0.84, "Co 3d": 1.11}}, "ground_state": {"method": "r²SCAN", "program": "our DFT code", "energy_above_hull_meV_per_atom": 29, "magnetic_order": "ferromagnetic"}, "notes_on_the_results": {"notes": ["Within 1.5 eV of the Fermi level the density of states, per eV and atom and averaged over about 0.1 eV, is highest (1.42) at the lower end of that range. Within 1.5 eV of the Fermi level it is lowest (0.46) at −0.95 eV."]}, "run_times": {"this_property": ["Our DFT code, r²SCAN single point with density of states (12 atoms, 9×9×9 k-mesh, 16×16×16 k-mesh for the density of states, spin-polarised): 2.0 min on 16 vCPUs (AMD EPYC)."]}}